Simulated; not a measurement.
{"formula": "CaNi4Ag", "space_group": "F-43m", "property": "plasma frequency and Fermi velocity", "method": {"name": "r²SCAN", "program": "The DFT code and BoltzTraP2 26.3.1", "known_error": "In our tests on 28 metals, its plasma frequencies missed the measured ones by 13% in the median and were mostly too high, most of all in the magnets Fe and FeSn, at 1.7 and 2.6 times the measured."}, "notes": ["BoltzTraP2 interpolated the bands from 104 irreducible k-points. The sums over the Fermi surface are at 300 K, without spin–orbit coupling. The plasma frequency is Drude's, unscreened. All electrons are taken to have one mean free path λ, which isn't calculated. Correlations that make electrons heavier are left out.", "These are the figures of the magnetic order that is given, and can change much with that order.", "The remaining notes are on the crystal's structure and ground state.", "r²SCAN can give a metal moments that are too large, or that the real one lacks, and can choose the wrong order."], "structure": {"cell": {"a": 6.934}, "sites": [["Ca", "4a", 0, 0, 0], ["Ni", "16e", 0.6246, 0.6246, 0.6246], ["Ag", "4c", 0.25, 0.25, 0.25]], "relaxed_in": "r²SCAN", "starting_structure": "a calculated one from the Alexandria database"}, "values": {"plasma_frequency_eV": 3.53, "rms_fermi_velocity_1e5_m_per_s": 3.11, "resistivity_times_mean_free_path_1e-16_ohm_m2": 13.5, "spin_polarisation_of_current_percent": -1}, "ground_state": {"method": "r²SCAN", "program": "dft", "energy_above_hull_meV_per_atom": 95, "magnetic_order": "ferromagnetic"}, "notes_on_the_results": {"notes": ["The mean plasma frequency is 2.48 eV for the majority spin and 2.51 eV for the minority spin, which add in squares. In these sums the two spins have 0.21 and 0.47 states per eV and atom, with root-mean-square velocities of 3.93 and 2.66 × 10⁵ m/s. With one relaxation time, the current's spin polarisation is 1%, in favour of the minority spin."]}, "run_times": {"this_property": ["r²SCAN single point with band energies, 2 runs (6 atoms, 1,024 k-points, spin-polarised): 19 s (bands at 45 k-points) and 25 s (bands at 104 k-points) on 4 vCPUs (AMD EPYC).", "r²SCAN single point with band energies (6 atoms, 1,024 k-points, bands at 320 k-points, spin-polarised): 23 s on 16 vCPUs (AMD EPYC).", "BoltzTraP2, band interpolation and Boltzmann transport, 2 runs (6 atoms, 16 bands): 15 s (45 irreducible k-points) and 16 s (104 irreducible k-points) on 4 vCPUs (AMD EPYC).", "Together these used 11 vCPU-minutes."]}}